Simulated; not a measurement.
{"formula": "TlPO2F2", "space_group": "Cmcm", "property": "effective masses", "method": {"name": "r²SCAN+rVV10 without spin–orbit coupling or phonons, as the bare bands' conductivity masses, averaged over each edge's carriers at 300 K", "program": "The DFT code and BoltzTraP2 26.3.1", "known_error": "Without spin–orbit coupling, masses in compounds of Tl, Pb, Bi, Po or At can be far off, and in our tests on two lead chalcogenides were about four times the measured ones or more."}, "notes": ["A carrier's mass is the harmonic mean over directions.", "The distance to the next band is the least at one k-point, among the states within 0.1 eV of the edge.", "Spin–orbit coupling on its heavy atoms can change the masses markedly.", "Coordinates of k are in the reciprocal axes of the conventional cell.", "The remaining notes are on the crystal's structure and ground state.", "The gap in r²SCAN+rVV10 is typically 20 to 30% too narrow, by our tests.", "With spin–orbit coupling a gap in r²SCAN+rVV10 is usually too narrow, so it needn't be nearer the real one than the gap without."], "caution": "The crystal's structure or ground state is in some doubt; see the notes after the results.", "structure": {"cell": {"a": 6.282, "b": 7.471, "c": 8.267}, "sites": [["Tl", "4a", 0, 0, 0], ["P", "4c", 0, 0.5077, 0.25], ["O", "8g", 0.2067, 0.6028, 0.25], ["F", "8f", 0, 0.3687, 0.1072]], "relaxed_in": "r²SCAN+rVV10", "starting_structure": "a calculated one, made by putting other elements into a structure from the Materials Project or the Crystallography Open Database and relaxing it with the learned potential PET-OMat"}, "values": {"electron_mass_mₑ": 0.65, "electron_masses_by_direction_mₑ": {"along c": 0.44, "along a": 0.72, "along b": 1.0}, "electron_density_of_states_mass_mₑ": 1.0, "effective_density_of_conduction_states_at_300_K_per_cm3": 2.5e+19, "conduction_bottom_at": "Γ", "distance_to_the_next_conduction_band_eV": 1.29, "hole_mass_mₑ": 2.3, "hole_masses_by_direction_mₑ": {"along a": 0.88, "along b": 14, "along c": 14}, "hole_density_of_states_mass_mₑ": 8.6, "effective_density_of_valence_states_at_300_K_per_cm3": 6.3e+20, "valence_top_at": "near k = (0.4, 0, 0)", "distance_to_the_next_valence_band_eV": 0.0}, "ground_state": {"method": "r²SCAN+rVV10", "program": "dft", "energy_above_hull_meV_per_atom": 38, "magnetic_order": "none"}, "notes_on_the_results": {"notes": ["The remaining notes are on the crystal's structure and ground state.", "The crystal's relaxation moved far from the starting structure.", "Another structure of this formula, one from our own calculations in space group C2/c, lies 29 meV per atom below the crystal."]}, "run_times": {"this_property": ["r²SCAN+rVV10 single point with band energies, 6 runs (12 atoms, 48 k-points): from 6 s to 12 s (both of those: bands at 261 k-points) on 16 vCPUs, summing to 50 s.", "r²SCAN+rVV10 single point with band energies (12 atoms, 48 k-points, bands at 1 k-point): 5 s on 4 vCPUs (Intel Xeon).", "BoltzTraP2, band interpolation and Boltzmann transport (12 atoms, 3 bands, 827 irreducible k-points): 42 s on 4 vCPUs (AMD EPYC).", "Together these used 16 vCPU-minutes."]}}